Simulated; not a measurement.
{"formula": "C16H28N2NiO10S4", "space_group": "P-1", "property": "Bader charges", "method": {"name": "r²SCAN+rVV10, with Bader's analysis of the density", "program": "our DFT code", "known_error": "In our tests on over 100 crystals, our DFT code's and VASP's mean charges of an element differed by 0.01 e in the median, and by about 0.3 e at most, in perchlorates, where our DFT code's match a calculation with all the electrons."}, "notes": ["Sites are numbered by element in the order of the structure's list, and are given only where an element's atoms differ by 0.05 e or more.", "A Bader charge is not an oxidation state: in a salt it's usually smaller, and in an alloy it also counts how the atoms share the space.", "Our own script averages the atoms' charges, and gives any maximum of the density on a bond between two like atoms of a non-metal or metalloid to those atoms."], "caution": "The crystal's structure or ground state is in some doubt; see the notes after the results.", "structure": {"cell": {"a": 5.994, "b": 8.304, "c": 12.509, "alpha": 104.06, "beta": 95.77, "gamma": 107.36}, "sites": [["N", "2i", 0.2689, 0.3676, 0.817], ["H", "2i", -0.0112, 0.0568, 0.6724], ["H", "2i", -0.0046, 0.438, 0.7461], ["H", "2i", 0.0092, 0.66, 0.6454], ["H", "2i", 0.0929, 0.7198, 0.1792], ["H", "2i", 0.0966, 0.1335, 0.4963], ["H", "2i", 0.1024, 0.3498, 0.5559], ["H", "2i", 0.2211, 0.8665, 0.3867], ["H", "2i", 0.2146, 0.827, 0.7273], ["H", "2i", 0.306, 0.4666, 0.8924], ["H", "2i", 0.2984, 0.2613, 0.8379], ["H", "2i", 0.3468, 0.7429, 0.5815], ["H", "2i", 0.3809, 0.54, 0.2073], ["H", "2i", 0.414, 0.1671, 0.6496], ["H", "2i", 0.4214, 0.5484, 0.7316], ["Ni", "1a", 0, 0, 0], ["C", "2i", 0.0351, 0.8268, 0.3469], ["C", "2i", 0.017, 0.3191, 0.7613], ["C", "2i", 0.1303, 0.235, 0.5754], ["C", "2i", 0.3036, 0.7607, 0.0247], ["C", "2i", 0.3895, 0.286, 0.6342], ["C", "2i", 0.4303, 0.9316, 0.1188], ["C", "2i", 0.4373, 0.6564, 0.4401], ["C", "2i", 0.4414, 0.4281, 0.7451], ["O", "2i", 0.1804, 0.7167, 0.6685], ["O", "2i", 0.2827, 0.5116, 0.4145], ["O", "2i", 0.3898, 0.6416, 0.0143], ["O", "2i", 0.3836, 0.0559, 0.8216], ["O", "2i", 0.4693, 0.7806, 0.5339], ["S", "2i", 0.0438, 0.7456, 0.9448], ["S", "2i", 0.2998, 0.0911, 0.1366]], "relaxed_in": "r²SCAN+rVV10", "starting_structure": "a measured one from the Crystallography Open Database"}, "values": {"mean_charges_e": {"N": -1.13, "H": 0.24, "Ni": 0.58, "C": 0.48, "O": -1.23, "S": -0.11}, "charges_of_unlike_sites_e": {"H1": 0.02, "H2": 0.07, "H3": 0.64, "H4": 0.04, "H5": 0.03, "H6": 0.04, "H7": 0.04, "H8": 0.63, "H9": 0.52, "H10": 0.5, "H11": 0.66, "H12": 0.07, "H13": 0.05, "H14": 0.1, "C1": 0.02, "C2": 0.28, "C3": 0.01, "C4": 0.78, "C5": 0.02, "C6": 0.74, "C7": 1.69, "C8": 0.27, "O1": -1.25, "O2": -1.27, "O3": -1.2, "O4": -1.21, "O5": -1.24}, "mean_basin_volumes_Å3": {"N": 10.3, "H": 4.6, "Ni": 13.8, "C": 7.2, "O": 17.5, "S": 27.1}}, "ground_state": {"method": "r²SCAN+rVV10", "program": "our DFT code", "energy_above_hull_meV_per_atom": 133, "magnetic_order": "none"}, "notes_on_the_results": {"notes": ["The remaining notes are on the crystal's structure and ground state.", "Its volume ends 6% smaller than in the measured structure from which it began. The calculation leaves out thermal and zero-point expansion.", "In our tests on crystals of molecules, so narrow a gap in r²SCAN+rVV10 was typically 40 to 50% narrower than HSE06's."]}, "run_times": {"this_property": ["Our DFT code, r²SCAN+rVV10 single point with Bader charges (61 atoms, 80 k-points): 32 s on 16 vCPUs (AMD EPYC)."]}}